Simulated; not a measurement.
{"title": "Sb₂(g) → Sb₂*, on H-covered InP(001)-2×2", "sort": "adsorption of a growth species", "process": "epitaxy on InP from the vapour, or its doping, pretreatment or contamination", "equation": "Sb₂(g) → Sb₂*", "surface": "H-covered InP(001)-2×2: rows of P dimers. One atom of each dimer bears H. In the equation, * marks a group on the surface.", "molecules": ["diantimony"], "series": [{"series": "adsorption of a growth species, as the reaction changes (crystal: InP; face: (001)-2×2; cover: H)", "what_changes": "the reaction", "here": "Sb₂(g) → Sb₂*"}, {"series": "adsorption of a growth species, as the crystal changes (reaction: Sb₂(g) → Sb₂*; face: (001)-2×2; cover: H)", "what_changes": "the crystal", "here": "InP"}], "method": {"slab": "The slab has 7 atomic layers, and was built at the bulk's r²SCAN+rVV10 lattice constants. Its lowest two layers are held, as is the underside's ending of H on three dangling bonds in four. The top's reconstruction and cover were chosen, and weren't tested against others. For this record DFT relaxed all but the 28 held atoms of the slab's 72 (In₂₄P₃₂H₁₆), in a periodic cell of 11.77 by 11.77 Å at 90° (1.39 nm²) that is 25 Å high. Any DFT that went into making the slab beforehand, as for its lattice constants, was done in our DFT code, another plane-wave PAW code.", "dft": "Plane-wave PAW DFT in VASP 6.6.1, with a cutoff of 500 eV, a 2×2 mesh of k-points shifted from Γ by 0.5 and 0.5 of a step, Gaussian smearing of 0.02 eV and a dipole correction. Each gas is one molecule in a box, at the same cutoff. The PAW datasets are VASP's H_GW, In_d, P_h and Sb_GW, whose projectors are applied in real space on slabs. Structures were converged on r²SCAN+rVV10's own forces, to 0.03 eV/Å unless a doubt says otherwise, by our optimiser, in which a learned potential only chooses the next point. Each energy is then a single point from a fresh start, with its total moment held at a whole number. Where a closed shell on a slab had orbitals that polarise easily, or a narrow gap, a start with opposed moments was tried too, and a triplet if that won, if the gap was narrow or, in r²SCAN+rVV10, if one atom had filled and empty levels close together. A molecule with a small gap was tried at other total moments. Other methods began from r²SCAN+rVV10's moments, and on a slab kept an open shell's total. The lowest state is given, and that search can miss a lower one. The values in HSE06-D3(BJ), rev-vdW-DF2 and RPBE are such single points on r²SCAN+rVV10's structures, and not those methods' own minima or saddles. RPBE has no dispersion term, so can put a state that dispersion binds, as it does a large adsorbed molecule, far too high. Short launches in RPBE start each run, seed its spins, and print the charges of r²SCAN+rVV10's orbitals, which they then hold still. Their energies and forces, of which VASP can warn, aren't used.", "search": "Where a state's sites or forms were searched, that was done with the potential PET-MAD (PET-MAD-S 1.6, learned from r²SCAN without spin), with D3(BJ) added. DFT relaxed the lowest few, and its lowest is given, passing over any that were seen to have split or swapped atoms. A lower form may exist. Further starts, with the molecule across two opened dimers, were built by rule. The potential also began with the molecule inside the surface's bonds, and from the forms that like molecules took on like faces."}, "known_errors": ["This sort of step hasn't been checked against measurements. Where 17 of our saddles' energies from the gas were set against experiments, mostly for small molecules on silicon and metals, r²SCAN+rVV10 was off by 0.38 eV on average (70% of their mean size), and too low in 16. On the same structures the error was 0.30 eV (55%) in rev-vdW-DF2, 0.28 eV (51%) in RPBE. These checks, and any counts of repeated searches, are from calculations in our DFT code, another code. On our DFT code's structures for 81 cases, VASP's barriers and energies differed from that code's by a mean 0.016 eV in r²SCAN+rVV10 (1.4% of their mean size), by 0.009 eV or less in HSE06-D3(BJ) and RPBE (under 1%), and by 0.031 eV in rev-vdW-DF2 (3%). In the 38 quickest of 64 cases that were repeated whole, r²SCAN+rVV10's values differed by a median 0.013 eV (1%). But three of those searches ended with another path or site, and had values up to fourfold, or 1.5 eV, apart.", "In our DFT code, a finer k-mesh moved barriers and reaction energies by under 0.01 eV on average (under 1%), and by 0.17 eV at most.", "Energies are electronic ones, extrapolated to no smearing, with no zero-point, thermal or entropy terms and no spin–orbit coupling. They hold for this slab and coverage, and the slab's size wasn't varied for this case."], "doubts": ["Some of these results are doubtful; see the notes after them."], "values": [{"quantity": "adsorption energy", "definition": "The energy with the molecule in the lowest place that was found, less that of the surface and the molecule apart, so it's negative where it binds. No path from the gas was calculated. Forms in which it takes a covering atom from the surface, which can lie lower, were passed over.", "eV": {"r²SCAN+rVV10": -3.04, "HSE06-D3(BJ)": -3.43, "rev-vdW-DF2": -2.83, "RPBE": -2.06}, "agreement": "The slab's 3 methods with dispersion agree on the sign, and span 0.60 eV, or 20% of r²SCAN+rVV10's value. RPBE, without dispersion, has the same sign as r²SCAN+rVV10."}], "notes": ["HSE06-D3(BJ)'s exact exchange is on VASP's coarser grid (PRECFOCK = Fast). "], "states": {"about": "All of these are r²SCAN+rVV10's, unless a key names another method. An atom's number is its place in the cell, and a bonded neighbour is any atom within about 1.3 times the sum of the covalent radii, which at a saddle can be a mere contact. A slab's gap and edges are those of the whole thin slab at its k-points, surface states and underside included, so they aren't the material's own. Those points omit Γ, so they can overstate even the slab's gap, and serve only to compare states. Where a molecule has no bound empty level, its LUMO is a state of its box. The dipole is the whole cell's, and is positive where its positive end is on top. Bader's charges are left out where their basins were doubtful, and on a slab with covalent bonds between like atoms, where their signs can mislead. Hirshfeld's are on another scale, and are usually several times smaller. ", "each": [{"state": "the surface", "formula": "In₂₄P₃₂H₁₆", "forms_relaxed_by_dft": 1, "gap_eV": {"r²SCAN+rVV10": 1.46, "HSE06-D3(BJ)": 1.9}, "band_edges_from_the_vacuum_eV": {"r²SCAN+rVV10": {"highest_filled": -5.05, "lowest_empty": -3.59}, "HSE06-D3(BJ)": {"highest_filled": -5.3, "lowest_empty": -3.4}}, "dipole_e_Å": -0.2}, {"state": "Sb₂ in the gas", "formula": "Sb₂", "bonded_neighbours_Å": {"Sb1": "Sb2 2.48", "Sb2": "Sb1 2.48"}, "hirshfeld_charges_e": {"Sb1": 0.0, "Sb2": 0.0}, "homo_lumo_gap_eV": {"r²SCAN+rVV10": 2.59, "HSE06-D3(BJ)": 2.99}}, {"state": "Sb₂ on the surface", "formula": "In₂₄Sb₂P₃₂H₁₆", "forms_relaxed_by_dft": 11, "bonded_neighbours_Å": {"Sb73": "P1 2.52, P3 2.55, Sb74 3.05", "Sb74": "P5 2.52, P4 2.56, Sb73 3.05"}, "hirshfeld_charges_e": {"Sb73": 0.13, "Sb74": 0.13}, "gap_eV": {"r²SCAN+rVV10": 1.59, "HSE06-D3(BJ)": 2.06}, "band_edges_from_the_vacuum_eV": {"r²SCAN+rVV10": {"highest_filled": -5.02, "lowest_empty": -3.44}, "HSE06-D3(BJ)": {"highest_filled": -5.3, "lowest_empty": -3.24}}, "dipole_e_Å": -0.13, "positions_Å": "P1 4.60 1.51 15.94; P3 1.74 4.32 15.57; P4 7.19 4.60 15.59; P5 4.32 7.43 15.95; Sb73 3.43 3.35 17.22; Sb74 5.50 5.59 17.22"}]}, "notes_on_the_results": {"doubts": ["With the molecule on it, the slab's own P1–P3 and P4–P5 parted, so the adsorption energy includes that opening."]}, "run_times": ["relaxations with the learned potential PET-MAD and D3(BJ), 2 runs (74 atoms): 90 to 225 s each on 8 vCPUs (AMD EPYC).", "r²SCAN+rVV10 relaxation in VASP, with the learned potential PET-MAD choosing the steps, 12 runs (72 to 74 atoms): 544 to 2,051 s each on 32 vCPUs (AMD EPYC, Intel Xeon).", "r²SCAN+rVV10 single point in VASP, after a rough start in RPBE, 12 runs (72 to 74 atoms): 605 to 3,190 s each on 32 vCPUs (AMD EPYC, Intel Xeon).", "rev-vdW-DF2 single point in VASP, after a rough start in RPBE, 2 runs (72 to 74 atoms): 314 to 966 s each on 32 vCPUs (AMD EPYC).", "RPBE single point in VASP, after a rough start in RPBE, 2 runs (72 to 74 atoms): 285 to 454 s each on 32 vCPUs (AMD EPYC, Intel Xeon).", "HSE06-D3(BJ) single point in VASP, after a rough start in RPBE, 2 runs (72 to 74 atoms): 3,371 to 6,800 s each on 32 vCPUs (AMD EPYC, Intel Xeon).", "r²SCAN+rVV10 relaxation of a molecule in VASP, with the learned potential PET-MAD choosing the steps (2 atoms): 79 s on 8 vCPUs (AMD EPYC).", "r²SCAN+rVV10 single point of a molecule in VASP, after a rough start in RPBE (2 atoms): 177 s on 8 vCPUs (AMD EPYC).", "rev-vdW-DF2 single point of a molecule in VASP, after a rough start in RPBE (2 atoms): 91 s on 8 vCPUs (AMD EPYC).", "RPBE single point of a molecule in VASP, after a rough start in RPBE (2 atoms): 51 s on 8 vCPUs (AMD EPYC).", "HSE06-D3(BJ) single point of a molecule in VASP, after a rough start in RPBE (2 atoms): 81 s on 8 vCPUs (AMD EPYC)."]}